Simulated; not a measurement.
{"material": "Mg(0001) on ScB₂(10−11) (aluminium diboride structure)", "family": "metal films on borides", "design": {"metal": "Mg(0001)", "substrate": "ScB2(10-11)"}, "interface": "Mg(0001) on ScB₂(10−11) (aluminium diboride structure)", "metal_structure": "hcp", "model": "A clean film on a clean face, at 0 K. It is strained to a common cell with at least six of its atoms to a layer, and never to a smaller one or a multiple of that, even where the two lattices match, so it usually meets the face at many different sites. The work of adhesion is the work to part them, or twice the metal's surface energy if that is less. The contact angle follows from it by the Young–Dupré equation.", "method": "r²SCAN+rVV10 with PAW at 450 eV, in the DFT code. The learned potential PET-MAD searched for the face's reconstruction and the film's placing, and DFT relaxed the lowest that it found, with the ceramic's lower half held and the film's outer layers rigid. There is no dipole correction. Each material's crystal and surface energy, and an insulator's band edges, were calculated once beforehand, and aren't among this design's timed runs.", "check_against_measurements": {"summary": "The work of adhesion was compared with published wetting, mostly read at second hand (Samsonov 1973, Passerone 2006 and 2007, and others). Nearly all is of liquid drops, whose works were divided by 0.78, the median ratio of the liquids' measured tensions to the calculated surface energies. On 18 pairs, changes were 1.21 J/m² off, against 1.36 for predicting none. All 18 were calculated to wet fully, though 13 were measured at over 90°, perhaps on oxidised faces. Each value is then twice the metal's surface energy, whatever the substrate. With one disputed pair, Cu on TiB₂, the method is no better than predicting no change. The height is unchecked. Those pairs are all on TiB₂, ZrB₂ and HfB₂, so the other borides are unchecked, as are films of Sb, Bi and compounds.", "properties": {"work of adhesion": {"bar": "missed, with an error in a change of 1.21 J/m² where at most 0.45 was allowed, and 55% of signs right where 80% were needed", "least_change_taken_as_resolved": "1.3 J/m²"}}}, "known_limit": "The work to part is the strained film's, while the metal's surface energy is the unstrained one. The contact angle, the cap on the work of adhesion and any interface energy therefore mix the two, and may be biased where the strain changes the film's area by over 5%, as it does in this cell. The size of that bias wasn't calculated.", "caution": "Some of these results are doubtful; see the notes after them.", "work_of_adhesion_J_per_m2": 1.33, "work_to_part_J_per_m2": 1.81, "work_to_part_before_sides_relax_J_per_m2": 2.33, "work_to_part_by_PET_MAD_J_per_m2": 1.82, "given_back_as_sides_relax_J_per_m2": {"film": 0.31, "ceramic": 0.21}, "contact_angle_degrees": 0, "metal_surface_energy_J_per_m2": 0.66, "ceramic_surface_energy_mean_of_both_faces_J_per_m2": 2.68, "first_layer_above_highest_ceramic_atom_angstrom": 1.98, "first_layer_to_nearest_ceramic_atom": {"Mg–B": {"least_angstrom": 2.37, "mean_angstrom": 2.58, "film_atoms": 12, "film_atoms_near_the_least": 10, "near_means_within_angstrom": 0.35}, "Mg–Sc": {"least_angstrom": 2.88, "mean_angstrom": 3.03, "film_atoms": 12, "film_atoms_near_the_least": 12, "near_means_within_angstrom": 0.35}}, "in_the_top_angstrom_of_a_cell_of_the_bare_face": "2 B and 1 Sc", "area_angstrom2": 111.7, "film_principal_strains": [0.0677, -0.0072], "angle_as_laid_between_film_shortest_in_plane_bond_and_face_shortest_repeat_degrees": 20.3, "k_mesh": [4, 2, 1], "crystals": ["ScB₂ is indexed in P6/mmm, with a = 3.139 Å, c = 3.518 Å, as DFT relaxed it. It started from the Crystallography Open Database's entry 1510831, which PET-MAD relaxed first."], "structure_relaxed_by_PET_MAD": {"cell_angstrom": [[-2.625, -5.921, 0.0], [16.235, -5.921, 0.0], [0.0, 0.0, 27.71]], "elements": ["B", "B", "B", "B", "B", "B", "B", "B", "Sc", "Sc", "Sc", "Sc", "Sc", "Sc", "Sc", "Sc", "B", "B", "B", "B", "B", "B", "B", "B", "B", "B", "B", "B", "B", "B", "B", "B", "Sc", "Sc", "Sc", "Sc", "Sc", "Sc", "Sc", "Sc", "B", "B", "B", "B", "B", "B", "B", "B", "B", "B", "B", "B", "B", "B", "B", "B", "Sc", "Sc", "Sc", "Sc", "Sc", "Sc", "Sc", "Sc", "B", "B", "B", "B", "B", "B", "B", "B", "B", "B", "B", "B", "B", "B", "B", "B", "Sc", "Sc", "Sc", "Sc", "Sc", "Sc", "Sc", "Sc", "B", "B", "B", "B", "B", "B", "B", "B", "Mg", "Mg", "Mg", "Mg", "Mg", "Mg", "Mg", "Mg", "Mg", "Mg", "Mg", "Mg", "Mg", "Mg", "Mg", "Mg", "Mg", "Mg", "Mg", "Mg", "Mg", "Mg", "Mg", "Mg", "Mg", "Mg", "Mg", "Mg", "Mg", "Mg", "Mg", "Mg", "Mg", "Mg", "Mg", "Mg", "Mg", "Mg", "Mg", "Mg", "Mg", "Mg", "Mg", "Mg", "Mg", "Mg", "Mg", "Mg"], "positions_angstrom": [[8.574, -8.624, 5.5], [6.484, -2.703, 5.5], [7.529, -5.664, 5.5], [2.814, -5.664, 5.5], [-1.901, -5.664, 5.5], [1.769, -2.703, 5.5], [13.289, -8.624, 5.5], [12.244, -5.664, 5.5], [10.984, -7.773, 5.573], [6.269, -7.773, 5.573], [9.939, -4.813, 5.573], [5.224, -4.813, 5.573], [0.509, -4.813, 5.573], [4.179, -1.853, 5.573], [-0.536, -1.853, 5.573], [12.029, -10.734, 5.573], [8.596, -6.952, 5.987], [3.881, -6.952, 5.987], [7.551, -3.991, 5.987], [2.836, -3.991, 5.987], [14.356, -9.912, 5.987], [1.791, -1.031, 5.987], [13.311, -6.952, 5.987], [9.641, -9.912, 5.987], [9.712, -6.558, 7.416], [4.997, -6.558, 7.416], [8.667, -3.598, 7.416], [3.952, -3.598, 7.416], [-0.763, -3.598, 7.416], [0.282, -6.558, 7.416], [14.427, -6.558, 7.416], [10.757, -9.518, 7.416], [8.365, -8.699, 7.844], [6.275, -2.778, 7.844], [7.32, -5.739, 7.844], [2.605, -5.739, 7.844], [-2.11, -5.739, 7.844], [1.56, -2.778, 7.844], [13.08, -8.699, 7.844], [12.035, -5.739, 7.844], [10.719, -7.868, 8.146], [6.004, -7.868, 8.146], [9.674, -4.908, 8.146], [4.959, -4.908, 8.146], [0.244, -4.908, 8.146], [3.914, -1.948, 8.146], [-0.801, -1.948, 8.146], [11.764, -10.828, 8.146], [11.742, -7.504, 9.598], [7.032, -7.507, 9.626], [10.697, -4.544, 9.617], [5.989, -4.548, 9.61], [1.267, -4.545, 9.616], [2.314, -7.506, 9.609], [0.225, -1.588, 9.614], [12.794, -10.468, 9.59], [9.385, -6.668, 9.961], [4.67, -6.681, 9.945], [8.34, -3.716, 9.978], [3.625, -3.71, 9.931], [-1.09, -3.716, 9.964], [-0.045, -6.669, 9.96], [14.099, -6.681, 9.931], [10.429, -9.631, 9.922], [8.056, -8.809, 10.34], [5.966, -2.886, 10.323], [7.02, -5.857, 10.34], [2.293, -5.843, 10.317], [-2.41, -5.859, 10.319], [1.25, -2.889, 10.333], [12.772, -8.803, 10.302], [11.723, -5.842, 10.31], [9.14, -8.445, 11.801], [4.37, -8.44, 11.818], [8.064, -5.49, 11.849], [3.363, -5.474, 11.756], [-1.38, -5.487, 11.823], [2.318, -2.52, 11.784], [13.796, -8.438, 11.8], [12.789, -5.478, 11.765], [11.462, -7.584, 12.06], [6.748, -7.616, 12.137], [10.434, -4.614, 12.13], [5.723, -4.646, 12.061], [0.992, -4.622, 12.139], [2.026, -7.573, 12.089], [-0.074, -1.7, 12.109], [12.526, -10.56, 12.008], [9.138, -6.778, 12.44], [4.378, -6.779, 12.377], [8.042, -3.81, 12.49], [3.378, -3.828, 12.348], [-1.404, -3.81, 12.457], [-0.318, -6.771, 12.45], [13.802, -6.78, 12.359], [10.202, -9.76, 12.334], [3.916, -5.374, 14.27], [3.841, -8.43, 14.283], [6.61, -9.162, 14.838], [9.456, -8.622, 14.278], [5.144, -11.624, 14.304], [8.226, -11.954, 14.783], [11.134, -11.353, 14.376], [15.908, -9.116, 14.786], [10.548, -14.43, 14.274], [14.417, -11.623, 14.243], [17.316, -12.003, 14.835], [16.058, -14.538, 14.221], [2.836, -6.628, 17.108], [1.384, -9.473, 16.932], [4.629, -9.16, 17.14], [8.179, -8.43, 17.182], [5.955, -6.21, 16.868], [6.674, -11.412, 17.178], [10.047, -10.938, 17.136], [13.487, -10.417, 16.932], [11.409, -8.031, 17.015], [12.109, -13.361, 17.019], [15.388, -13.056, 16.995], [16.956, -10.145, 17.245], [4.24, -5.546, 19.647], [2.927, -8.506, 19.647], [6.289, -8.012, 19.647], [9.651, -7.519, 19.647], [4.977, -10.973, 19.647], [8.339, -10.48, 19.647], [11.701, -9.986, 19.647], [15.063, -9.493, 19.647], [10.389, -12.946, 19.647], [13.751, -12.453, 19.647], [17.113, -11.96, 19.647], [15.8, -14.92, 19.647], [2.681, -6.697, 22.21], [1.369, -9.657, 22.21], [4.731, -9.164, 22.21], [8.093, -8.67, 22.21], [6.043, -6.203, 22.21], [6.781, -11.631, 22.21], [10.143, -11.137, 22.21], [13.505, -10.644, 22.21], [11.455, -8.177, 22.21], [12.192, -13.604, 22.21], [15.555, -13.111, 22.21], [16.867, -10.15, 22.21]]}, "structure_relaxed_by_DFT": {"cell_angstrom": [[-2.625, -5.921, 0.0], [16.235, -5.921, 0.0], [0.0, 0.0, 27.71]], "elements": ["B", "B", "B", "B", "B", "B", "B", "B", "Sc", "Sc", "Sc", "Sc", "Sc", "Sc", "Sc", "Sc", "B", "B", "B", "B", "B", "B", "B", "B", "B", "B", "B", "B", "B", "B", "B", "B", "Sc", "Sc", "Sc", "Sc", "Sc", "Sc", "Sc", "Sc", "B", "B", "B", "B", "B", "B", "B", "B", "B", "B", "B", "B", "B", "B", "B", "B", "Sc", "Sc", "Sc", "Sc", "Sc", "Sc", "Sc", "Sc", "B", "B", "B", "B", "B", "B", "B", "B", "B", "B", "B", "B", "B", "B", "B", "B", "Sc", "Sc", "Sc", "Sc", "Sc", "Sc", "Sc", "Sc", "B", "B", "B", "B", "B", "B", "B", "B", "Mg", "Mg", "Mg", "Mg", "Mg", "Mg", "Mg", "Mg", "Mg", "Mg", "Mg", "Mg", "Mg", "Mg", "Mg", "Mg", "Mg", "Mg", "Mg", "Mg", "Mg", "Mg", "Mg", "Mg", "Mg", "Mg", "Mg", "Mg", "Mg", "Mg", "Mg", "Mg", "Mg", "Mg", "Mg", "Mg", "Mg", "Mg", "Mg", "Mg", "Mg", "Mg", "Mg", "Mg", "Mg", "Mg", "Mg", "Mg"], "positions_angstrom": [[8.574, -8.624, 5.5], [6.484, -2.703, 5.5], [7.529, -5.664, 5.5], [2.814, -5.664, 5.5], [-1.901, -5.664, 5.5], [1.769, -2.703, 5.5], [13.289, -8.624, 5.5], [12.244, -5.664, 5.5], [10.984, -7.773, 5.573], [6.269, -7.773, 5.573], [9.939, -4.813, 5.573], [5.224, -4.813, 5.573], [0.509, -4.813, 5.573], [4.179, -1.853, 5.573], [-0.536, -1.853, 5.573], [12.029, -10.734, 5.573], [8.596, -6.952, 5.987], [3.881, -6.952, 5.987], [7.551, -3.991, 5.987], [2.836, -3.991, 5.987], [14.356, -9.912, 5.987], [1.791, -1.031, 5.987], [13.311, -6.952, 5.987], [9.641, -9.912, 5.987], [9.712, -6.558, 7.416], [4.997, -6.558, 7.416], [8.667, -3.598, 7.416], [3.952, -3.598, 7.416], [-0.763, -3.598, 7.416], [0.282, -6.558, 7.416], [14.427, -6.558, 7.416], [10.757, -9.518, 7.416], [8.365, -8.699, 7.844], [6.275, -2.778, 7.844], [7.32, -5.739, 7.844], [2.605, -5.739, 7.844], [-2.11, -5.739, 7.844], [1.56, -2.778, 7.844], [13.08, -8.699, 7.844], [12.035, -5.739, 7.844], [10.719, -7.868, 8.146], [6.004, -7.868, 8.146], [9.674, -4.908, 8.146], [4.959, -4.908, 8.146], [0.244, -4.908, 8.146], [3.914, -1.948, 8.146], [-0.801, -1.948, 8.146], [11.764, -10.828, 8.146], [11.75, -7.502, 9.583], [7.039, -7.503, 9.612], [10.703, -4.54, 9.6], [5.998, -4.542, 9.597], [1.274, -4.541, 9.601], [2.32, -7.502, 9.597], [0.234, -1.585, 9.601], [12.803, -10.465, 9.58], [9.399, -6.664, 9.935], [4.684, -6.675, 9.92], [8.353, -3.708, 9.953], [3.638, -3.706, 9.909], [-1.077, -3.712, 9.941], [-0.031, -6.665, 9.939], [14.112, -6.679, 9.904], [10.443, -9.628, 9.893], [8.059, -8.804, 10.333], [5.973, -2.882, 10.315], [7.024, -5.85, 10.332], [2.292, -5.84, 10.316], [-2.406, -5.856, 10.316], [1.253, -2.883, 10.327], [12.777, -8.803, 10.297], [11.724, -5.841, 10.307], [9.158, -8.435, 11.747], [4.392, -8.428, 11.77], [8.086, -5.476, 11.799], [3.385, -5.462, 11.703], [-1.36, -5.478, 11.778], [2.338, -2.511, 11.744], [13.815, -8.434, 11.753], [12.816, -5.47, 11.701], [11.475, -7.583, 12.045], [6.756, -7.602, 12.113], [10.448, -4.619, 12.104], [5.734, -4.636, 12.038], [1.003, -4.619, 12.114], [2.038, -7.575, 12.08], [-0.07, -1.688, 12.084], [12.533, -10.556, 11.989], [9.147, -6.776, 12.393], [4.386, -6.766, 12.325], [8.054, -3.803, 12.447], [3.386, -3.818, 12.304], [-1.397, -3.808, 12.416], [-0.308, -6.768, 12.409], [13.808, -6.778, 12.307], [10.21, -9.751, 12.278], [3.927, -5.386, 14.245], [3.862, -8.43, 14.274], [6.639, -9.179, 14.772], [9.512, -8.651, 14.26], [5.189, -11.639, 14.288], [8.252, -11.931, 14.74], [11.173, -11.437, 14.37], [15.879, -9.125, 14.705], [10.5, -14.471, 14.288], [14.418, -11.653, 14.233], [17.318, -11.981, 14.77], [16.058, -14.548, 14.21], [2.826, -6.669, 17.048], [1.401, -9.518, 16.937], [4.652, -9.172, 17.106], [8.186, -8.43, 17.132], [5.958, -6.218, 16.821], [6.694, -11.422, 17.143], [10.071, -10.912, 17.098], [13.496, -10.405, 16.912], [11.423, -8.002, 16.985], [12.143, -13.354, 16.962], [15.45, -13.031, 16.98], [17.002, -10.121, 17.167], [4.241, -5.537, 19.61], [2.929, -8.498, 19.61], [6.291, -8.004, 19.61], [9.653, -7.511, 19.61], [4.978, -10.965, 19.61], [8.34, -10.471, 19.61], [11.702, -9.978, 19.61], [15.064, -9.484, 19.61], [10.39, -12.938, 19.61], [13.752, -12.445, 19.61], [17.114, -11.951, 19.61], [15.802, -14.912, 19.61], [2.683, -6.688, 22.173], [1.371, -9.649, 22.173], [4.733, -9.155, 22.173], [8.095, -8.662, 22.173], [6.045, -6.195, 22.173], [6.782, -11.622, 22.173], [10.144, -11.129, 22.173], [13.506, -10.636, 22.173], [11.457, -8.169, 22.173], [12.194, -13.596, 22.173], [15.556, -13.102, 22.173], [16.868, -10.142, 22.173]]}, "work_of_adhesion_is_capped": "The calculated work to part is larger than the metal's own work of cohesion, so the work of adhesion is the latter. The work to part is the interface's, and a margin of under about 0.1 J/m² doesn't settle which would break first.", "notes_on_the_results": {"warnings": ["The first layer's atoms have moved sideways against one another by 0.9 Å in rms, so that layer has turned or rearranged under the rest of the film, and the results are for that structure. In PET-MAD this placing takes 1.82 J/m² to part, against a median of 1.82 for all 16.", "The ceramic's top, from which the height is taken, is at its highest B, and 0.21 Å above the bare face's. Of the atoms in its outer 1 Å, 4 of 16 B have risen by 0.15 to 0.21 Å and 3 of 8 Sc have sunk by 0.13 to 0.18 Å. The rest have kept their heights within 0.1 Å.", "Relaxed from where they part, the two sides would give 1.90 J/m². The work to part is less, since a side lies lower when it's relaxed as it was first made."]}, "run_times": ["search of a film's placings with PET-MAD (144 atoms): 131 s on 16 vCPUs (AMD EPYC).", "r²SCAN+rVV10 relaxation of a slab, 5 runs (48 to 144 atoms): 36 to 255 s each on 16 vCPUs (AMD EPYC, Intel Xeon)."]}